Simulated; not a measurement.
{"formula": "SrNb4O6", "space_group": "P4/mmm", "property": "core-level shift in X-ray photoemission", "of": {"line": "Sr 3d", "reference": "strontium, in space group 225"}, "method": {"name": "r²SCAN without spin–orbit coupling, with a core electron lifted to the Fermi level on one atom in a supercell of 88 atoms, and the valence electrons relaxed (ΔSCF). Our own script subtracts the reference crystal's result", "program": "VASP 6.6.1", "known_error": "In our tests on 43 lines of metals it missed the measured shifts by 0.3 eV on average, and Pd's and Pt's in intermetallics were about 0.6 too high."}, "notes": ["A positive shift is a higher binding energy than the reference's. The initial-state part is from the level's depth in the ground state, and the screening part is positive where the hole is screened less well than in the reference. Satellites, vibrations and surfaces are left out.", "The level's depth is from the crystal's own cell, and the screening part from two runs of the supercell with the same settings, with the hole and without. There the hole's atom is a species of its own, and the others may have softer PAW files.", "The reference was calculated at its measured structure."], "caution": "The crystal's structure or ground state is in some doubt; see the notes after the results.", "structure": {"cell": {"a": 4.172, "c": 16.238}, "sites": [["Sr", "2g", 0, 0, 0.125], ["Nb", "1c", 0.5, 0.5, 0], ["Nb", "1d", 0.5, 0.5, 0.5], ["Nb", "2h", 0.5, 0.5, 0.2485], ["Nb", "4i", 0, 0.5, 0.3685], ["O", "2e", 0, 0.5, 0.5], ["O", "2f", 0, 0.5, 0], ["O", "2g", 0, 0, 0.3738], ["O", "2h", 0.5, 0.5, 0.119], ["O", "4i", 0, 0.5, 0.2378]], "relaxed_in": "r²SCAN", "starting_structure": "a calculated one from the Materials Project"}, "values": {"binding_energy_from_the_fermi_level_eV": 135.09, "binding_energy_shift_eV": 0.89, "initial_state_part_eV": -0.25, "screening_part_eV": 1.14, "counted_from": "the Fermi level", "reference_counted_from": "the Fermi level"}, "ground_state": {"method": "r²SCAN", "program": "our DFT code", "energy_above_hull_meV_per_atom": 12, "magnetic_order": "none"}, "notes_on_the_results": {"notes": ["The remaining notes are on the crystal's structure and ground state.", "Another structure of this formula, in space group P4/mmm too but with its atoms arranged differently, lies 7 meV per atom below the crystal."]}, "run_times": {"this_property": ["VASP, r²SCAN ground state with its core levels, 2 runs: 19 s (1 atom, 16×16×16 k-mesh) and 12 min (22 atoms, 288 k-points) on 16 vCPUs.", "VASP, r²SCAN ΔSCF core-level binding energy from a ground state and a core-hole run, 2 runs: 13 min (27 atoms, 16 k-points) and 39 min (88 atoms, 32 k-points) on 16 vCPUs (Intel Xeon).", "Together these used 17 vCPU-hours.", "Its runs, timed or not, include those on its reference."]}}